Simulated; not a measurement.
{"formula": "CaAgAsO4", "space_group": "Cmcm", "property": "effective masses", "method": {"name": "r²SCAN without spin–orbit coupling or phonons, as the bare bands' conductivity masses, averaged over each edge's carriers at 300 K", "program": "The DFT code and BoltzTraP2 26.3.1", "known_error": "In our tests against HSE06 with spin–orbit coupling, r²SCAN's mean masses were 8% off for the electrons of 12 semiconductors and 13% off for the holes of nine, which were mostly too light."}, "notes": ["A carrier's mass is the harmonic mean over directions.", "The distance to the next band is the least at one k-point, among the states within 0.1 eV of the edge.", "Coordinates of k are in the reciprocal axes of the conventional cell.", "The remaining notes are on the crystal's structure and ground state.", "r²SCAN puts Cu's and Ag's filled d levels too high, so such a compound's gap is typically 0.8 to 1.5 eV too narrow, and can close."], "structure": {"cell": {"a": 5.834, "b": 9.414, "c": 7.067}, "sites": [["Ag", "4c", 0, 0.3139, 0.25], ["Ca", "4a", 0, 0, 0], ["As", "4c", 0, 0.6531, 0.25], ["O", "8f", 0, 0.2415, 0.5581], ["O", "8g", 0.2337, 0.5437, 0.25]], "relaxed_in": "r²SCAN", "starting_structure": "a calculated one from the Materials Project"}, "values": {"electron_mass_mₑ": 0.39, "electron_masses_by_direction_mₑ": {"along c": 0.3, "along b": 0.42, "along a": 0.49}, "electron_density_of_states_mass_mₑ": 0.39, "effective_density_of_conduction_states_at_300_K_per_cm3": 6.1e+18, "conduction_bottom_at": "Γ", "distance_to_the_next_conduction_band_eV": 2.81, "hole_mass_mₑ": 1.7, "hole_masses_by_direction_mₑ": {"along c": 1.0, "along b": 1.7, "along a": 7.2}, "hole_density_of_states_mass_mₑ": 4.1, "effective_density_of_valence_states_at_300_K_per_cm3": 2.1e+20, "valence_top_at": "zone-boundary point k = (0, 1, 0.5)", "distance_to_the_next_valence_band_eV": 0.0}, "ground_state": {"method": "r²SCAN", "program": "dft", "energy_above_hull_meV_per_atom": 0, "magnetic_order": "none"}, "notes_on_the_results": {"notes": ["Two bands meet at the valence top."]}, "run_times": {"this_property": ["r²SCAN single point with band energies, 3 runs (14 atoms, 48 k-points): from 10 s (bands at 1 k-point) to 18 s (bands at 60 k-points) on 4 vCPUs (AMD EPYC), summing to 43 s.", "r²SCAN single point with band energies, 4 runs (14 atoms, 48 k-points): from 10 s (bands at 251 k-points) to 14 s (bands at 245 k-points) on 16 vCPUs (AMD EPYC), summing to 49 s.", "BoltzTraP2, band interpolation and Boltzmann transport (14 atoms, 3 bands, 549 irreducible k-points): 21 s on 4 vCPUs (Intel Xeon).", "Together these used 17 vCPU-minutes."]}}